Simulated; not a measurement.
{"formula": "K4CdP2", "space_group": "R-3m", "property": "Bader charges", "method": {"name": "r²SCAN+rVV10, with Bader's analysis of the density", "program": "our DFT code", "known_error": "In our tests on over 100 crystals, our DFT code's and VASP's mean charges of an element differed by 0.01 e in the median, and by about 0.3 e at most, in perchlorates, where our DFT code's match a calculation with all the electrons."}, "notes": ["A Bader charge is not an oxidation state: in a salt it's usually smaller, and in an alloy it also counts how the atoms share the space.", "Our own script averages the atoms' charges, and gives any maximum of the density on a bond between two like atoms of a non-metal or metalloid to those atoms.", "The remaining notes are on the crystal's structure and ground state.", "The gap in r²SCAN+rVV10 is typically 20 to 30% too narrow, by our tests."], "values": {"mean_charges_e": {"K": 0.75, "Cd": 0.0, "P": -1.5}, "mean_basin_volumes_Å3": {"K": 25.6, "Cd": 39.7, "P": 50.3}}, "structure": {"cell": {"a": 5.64, "c": 26.948}, "sites": [["K", "6c", 0, 0, 0.2079], ["K", "6c", 0, 0, 0.3925], ["Cd", "3a", 0, 0, 0], ["P", "6c", 0, 0, 0.0887]], "relaxed_in": "r²SCAN+rVV10", "starting_structure": "a calculated one from the Materials Project"}, "ground_state": {"method": "r²SCAN+rVV10", "program": "our DFT code", "energy_above_hull_meV_per_atom": 0, "magnetic_order": "none"}, "run_times": {"this_property": ["Our DFT code, r²SCAN+rVV10 single point with Bader charges (7 atoms, 196 k-points): 15 s on 4 vCPUs (AMD EPYC)."]}}